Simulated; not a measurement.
{"formula": "Na2BaTiSe4", "space_group": "I-42m", "property": "band gap", "method": {"name": "HSE06, without phonons or spin–orbit coupling, but for the values that name the coupling", "program": "dft", "known_error": "In our tests on 150 semiconductors to which it gave 1 to 4 eV, HSE06 missed the measured gap by 0.3 eV on average, and was up to about 1 eV too narrow in ionic ones."}, "notes": ["Coordinates of k are in the reciprocal axes of the conventional cell."], "structure": {"cell": {"a": 7.452, "c": 8.216}, "sites": [["Na", "4d", 0, 0.5, 0.25], ["Ba", "2a", 0, 0, 0], ["Ti", "2b", 0, 0, 0.5], ["Se", "8i", 0.189, 0.189, 0.339]], "relaxed_in": "r²SCAN+rVV10", "starting_structure": "a calculated one from the Alexandria database"}, "values": {"band_gap_eV": 2.53, "gap_type": "direct", "valence_top_at": "zone-boundary point k = (0, 0, 1)", "conduction_bottom_at": "zone-boundary point k = (0, 0, 1)", "least_direct_gap_eV": 2.53, "band_gap_with_spin_orbit_eV": 2.51}, "ground_state": {"method": "r²SCAN+rVV10", "program": "dft", "energy_above_hull_meV_per_atom": 40, "band_gap_eV": 1.87, "magnetic_order": "none"}, "notes_on_the_results": {"notes": ["The gap with spin–orbit coupling is HSE06's, less the 0.02 eV that the coupling takes from the gap in r²SCAN on this structure."]}, "run_times": {"this_property": ["HSE06 single point with band energies (8 atoms, 45 k-points, bands at 4 k-points): 24 s on 16 vCPUs (Intel Xeon).", "r²SCAN single point, 2 runs (8 atoms): 4 s (45 k-points) and 11 s (192 k-points) on 4 vCPUs (AMD EPYC).", "r²SCAN single point with band energies, 2 runs (8 atoms, 45 k-points): 6 s (bands at 3 k-points) and 14 s (bands at 34 k-points) on 4 vCPUs (AMD EPYC).", "r²SCAN+SOC single point with band energies (8 atoms, 45 k-points, with a search for the band edges over many further k-points): 38 s on 16 vCPUs (Intel Xeon).", "Together these used 19 vCPU-minutes.", "Of these, the runs added for a study of the band edges with spin–orbit coupling (methods run: r²SCAN, r²SCAN+SOC) used 12 vCPU-minutes.", "A calculation may also rest on runs that weren't added for it."]}}